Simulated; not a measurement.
{"title": "H₂O₂ breaking the Ge–Si dimer bond of (*Si)₂(*SiH)GeH, on Si₀.₅Ge₀.₅(100)-(2×1), with one H on each dimer atom, at site 3", "sort": "cleavage of a dimer bond", "process": "chemical etching, by neutral molecules or atoms in a vacuum, with no ions, light or solvent", "equation": "(*Si)₂(*SiH)GeH + H₂O₂(g) → (*Si)₂GeH(OH) + *SiH(OH)", "notation": "A star marks an atom that is bound to the rest of the solid, a dot a dangling bond, and (g) one molecule or atom in the gas.", "surface": "Si₀.₅Ge₀.₅(100)-(2×1), with one H on each dimer atom.", "molecules": ["H₂O₂, hydrogen peroxide"], "series": [{"series": "A molecule breaks one of a surface atom's bonds (the proton's relay: none; the surface: Si₀.₅Ge₀.₅(100)-(2×1), with one H on each dimer atom; the site: 3; the bond: to *SiH (a dimer bond); the atom's end groups: H; the atom's bonds to the solid: 3)", "what_changes": "the etchant", "here": "H₂O₂"}, {"series": "A molecule breaks one of a surface atom's bonds (the etchant: H₂O₂; the proton's relay: none; the surface: Si₀.₅Ge₀.₅(100)-(2×1), with one H on each dimer atom; the site: 3; the atom's end groups: H; the atom's bonds to the solid: 3; the kind of bond: one to the solid)", "what_changes": "the bond", "here": "to *SiH (a dimer bond)"}, {"series": "A molecule breaks one of a surface atom's bonds (the etchant: H₂O₂; the proton's relay: none; the atom's end groups: H; the atom's bonds to the solid: 3; the kind of bond: one to the solid)", "what_changes": "the surface and its site, and where an atom has unlike bonds the one that breaks", "here": "Si₀.₅Ge₀.₅(100)-(2×1), with one H on each dimer atom; site 3; (*Si)₂(*SiH)GeH; bond to *SiH (a dimer bond)"}], "method": {"slab": "The slab was cut from the bulk crystal, with 7 atomic layers and an H-capped back. The lowest 2 layers and their H are held. For this record DFT relaxed all but the 32 held atoms of the slab's 80 (Ge₂₈Si₂₈H₂₄), in a periodic cell of 11.07 by 11.07 Å at 90° (1.22 nm²) that is 25 Å high.", "dft": "Plane-wave PAW DFT, with a cutoff of 540 eV (around which the plane waves fade out), a 2×2 mesh of k-points shifted from Γ by 0.5 and 0.5 of a step, Gaussian smearing of 0.01 eV and a dipole correction. Each gas is one molecule in a box, at the same cutoff. Structures were converged on r²SCAN+rVV10's own forces, to 0.03 eV/Å unless a doubt says otherwise, by our optimiser, in which a learned potential only chooses the next point. Each energy is then a single point with a search for lower electronic states, magnetic ones included. The values in HSE06-D3(BJ), rev-vdW-DF2, RPBE and ωB97M-V are such single points on r²SCAN+rVV10's structures, and not those methods' own minima or saddles. RPBE has no dispersion term, so can put a state that dispersion binds, as it does a large adsorbed molecule, far too high.", "search": "Paths were searched with the potential PET-MAD (PET-MAD-S 1.6, learned from r²SCAN without spin), with D3(BJ) added. From 1 choice of reacting atoms it relaxed 80 poses with the bonds half made, tried to climb from 16 of them to saddles, and drove the bonds from 26 other starts, and found 0 paths. A path, or another reaction altogether, may exist. Beside those counts, a second search from 40 new starts, with another learned potential, offered DFT no further path. Paths that begin after some other reaction were refused. That was so for 9 of the first search's tries, so another reaction may come first. Products with no other broken bond were also sought from every side of the bond. In a further try DFT led the etchant to the bond along 2 open lines, which PET-MAD had helped to choose. On a line, one of the etchant's atoms was held near points 0.2 Å apart while the rest relaxed roughly, and was then let go. Saddles were sought freely from the humps of any line that ended as asked. Of 2 starts, 1 gave the step's new bonds with no other change, and none took the etchant to another atom or bond. On 1 line of the former, the saddle that was found led elsewhere. That gave no whole path that could be used.", "zero_point_terms": "They are harmonic, from the vibrations of 12 atoms at and around the reacting bonds, with all the others held.", "warnings": "The optimiser's points go through the program's interface for dynamics, which can warn of a trajectory's energy whenever the search jumps to an unrelated structure. A real change of electronic state at a given structure shows against its single point, and is then listed as a doubt."}, "known_errors": ["Where 17 saddles from the same search were set against experiments, mostly for small molecules on silicon and metals, r²SCAN+rVV10's energy from the gas was off by 0.38 eV on average (70% of their mean size), and too low in 16. Against seven measured activation energies of eliminations from silanes, halodisilanes and germanes in the gas, r²SCAN+rVV10 with zero-point terms was off by 0.18 eV on average (8%), and missed our mark on the changes between like reactions (0.28 eV off, or about 100% of their mean size). On those molecules ωB97M-V (7%) and CCSD(T) (5%) met our marks. The highest step of one atom's removal didn't predict the measured activation energies of eight whole etches of Si and SiO₂, and missed our mark. Three of those, all by halogens or their atoms, had a stage for which no path to a stable product was found, and the other five were off by 0.8 eV on average (about 80%).", "In a random 44 steps with a whole barrier, a harder search from another seed moved that by a mean 0.04 eV (3%), and lowered no highest saddle by over 0.05 eV, but in two it found only a barrier 0.3 or 0.5 eV (5 or 48%) higher. Of eight with a partial or stray path, it lowered one by 1.05 eV (75% of those barriers' mean). Of 11 with no barrier, it gave a saddle in one. ", "Energies are electronic ones, extrapolated to no smearing, with no zero-point, thermal or entropy terms and no spin–orbit coupling. They hold for this slab and coverage, and the slab's size wasn't varied for this case."], "doubts": ["In this step both of the molecule's halves form new bonds. A step in which one atom is taken and the rest escapes as a radical wasn't searched, and may be easier.", "The alloy is one random arrangement, with each layer half Ge and every dimer Si–Ge, whereas Ge gathers at a real face."], "reacting_bonds": {"mechanism_searched": "The reacting Ge atom gains OH, and the Si atom from which it parts gains OH.", "where_the_product's_search_began": "directly", "bonds_to_form": ["Ge50–O81", "Si53–O82"], "bonds_to_break": ["O81–O82", "Ge50–Si53"]}, "outcome": "No path for this step was found, so the barrier is unknown. The search ended thus: “The search with the potential found no path.” The product is the lowest that a separate search with the potential found, relaxed by DFT. But a freer search for the etchant's first reaction there, which has a record of its own, did find a path on which this bond parts. One line along which DFT led the etchant did end with the step's bonds made and parted, though it gave no saddle that leads there. In r²SCAN+rVV10 its rough points rose by up to 0.73 eV, and its top lay at +0.64 eV from the reactants apart. So from that line's start the barrier is probably no higher than that rise.", "values": [{"quantity": "barrier", "definition": "No path was found.", "eV": null}, {"quantity": "reaction energy", "definition": "The energy of the surface after the step less that of the reactants apart. It's negative where the step releases energy.", "eV": {"r²SCAN+rVV10": -4.66, "HSE06-D3(BJ)": -4.52, "rev-vdW-DF2": -4.38, "RPBE": -3.79, "ωB97M-V": -4.69}, "agreement": "The slab's 4 methods with dispersion agree on the sign, and span 0.31 eV, or 7% of r²SCAN+rVV10's value. RPBE, without dispersion, has the same sign as r²SCAN+rVV10.", "zero_point_term_to_add_eV": {"r²SCAN+rVV10": 0.06}}], "states": {"about": "All of these are r²SCAN+rVV10's, unless a key names another method. An atom's number is its place in the cell, and a bonded neighbour is any atom within about 1.3 times the sum of the covalent radii, which at a saddle can be a mere contact. Energies count from the surface before the step, with any arriving gas far away. Stiff vibrations are the harmonic ones above 1300 cm⁻¹, of the atoms around the reacting bonds alone. Bader's charges are left out where their basins were doubtful, and on a slab with covalent bonds between like atoms, where their signs can mislead. Löwdin's are on another scale, and are too positive by the electrons that their orbitals miss, as their mean shows. A slab's gap and edges are those of the whole thin slab at its k-points, surface states and underside included, so they aren't the material's own. Those points omit Γ, so they can overstate even the slab's gap, and serve only to compare states. Where a molecule has no bound empty level, its LUMO is a state of its box. The dipole is the whole cell's, and is positive where its positive end is on top.", "in_order": [{"state": "the surface before the step", "is": "a minimum", "lengths_Å": {"Ge50–Si53": 2.44}, "stiff_vibrations_per_cm": [2062, 2161], "bonded_neighbours_Å": {"Ge50": "H74 1.54, Si47 2.40, Si42 2.41, Si53 2.44", "Si53": "H77 1.49, Ge46 2.38, Ge45 2.39, Ge50 2.44"}, "loewdin_charges_e": {"Ge50": 0.02, "Si53": 0.23, "mean of all atoms": 0.03}, "gap_eV": {"r²SCAN+rVV10": 1.68, "HSE06-D3(BJ)": 2.07}, "band_edges_from_the_vacuum_eV": {"r²SCAN+rVV10": {"highest_filled": -5.06, "lowest_empty": -3.38}, "HSE06-D3(BJ)": {"highest_filled": -5.27, "lowest_empty": -3.2}}, "dipole_e_Å": 0.01}, {"state": "the arriving gas", "is": "a molecule of H₂O₂", "lengths_Å": {"O81–O82": 1.45}, "stiff_vibrations_per_cm": [1335, 1441, 3755, 3759], "bonded_neighbours_Å": {"O81": "H83 0.97, O82 1.45", "O82": "H84 0.97, O81 1.45"}, "loewdin_charges_e": {"O81": -0.36, "O82": -0.36, "mean of all atoms": 0.04}, "homo_lumo_gap_eV": {"r²SCAN+rVV10": 5.96, "HSE06-D3(BJ)": 7.36}}, {"state": "the surface after the step", "is": "a minimum", "energy_eV": -4.66, "lengths_Å": {"Ge50–O81": 1.83, "Si53–O82": 1.62, "O81–O82": 2.62, "Ge50–Si53": 4.4}, "stiff_vibrations_per_cm": [2036, 2171, 3253, 3827], "bonded_neighbours_Å": {"Ge50": "H74 1.54, O81 1.83, Si47 2.40, Si42 2.40", "Si53": "H77 1.49, O82 1.62, Ge46 2.39, Ge45 2.40", "O81": "H83 0.96, Ge50 1.83", "O82": "H84 0.99, Si53 1.62"}, "loewdin_charges_e": {"Ge50": 0.51, "Si53": 0.81, "O81": -0.71, "O82": -0.75, "mean of all atoms": 0.03}, "gap_eV": {"r²SCAN+rVV10": 1.65, "HSE06-D3(BJ)": 2.05}, "band_edges_from_the_vacuum_eV": {"r²SCAN+rVV10": {"highest_filled": -5.04, "lowest_empty": -3.39}, "HSE06-D3(BJ)": {"highest_filled": -5.27, "lowest_empty": -3.21}}, "dipole_e_Å": 0.0}]}, "structures": {"about": "Positions in Å of the reacting groups and the atoms that hold them, with the vacuum along +z. The minima and saddles are r²SCAN+rVV10's. The slab is periodic in its plane, so two bonded atoms may be printed a cell apart.", "the surface before the step": "Si42 6.99 6.84 13.84; Ge45 9.63 4.24 13.85; Ge46 12.35 6.99 13.92; Si47 9.78 9.61 13.91; Ge50 8.80 7.78 15.12; Si53 10.52 6.05 15.13; H74 8.37 8.15 16.55; H77 10.86 5.65 16.53", "the surface after the step": "Si42 6.93 6.85 13.84; Ge45 9.68 4.21 13.87; Ge46 12.37 6.95 13.96; Si47 9.77 9.68 13.90; Ge50 8.12 8.47 15.14; Si53 11.22 5.35 15.31; H74 7.10 9.49 15.68; H77 12.25 4.32 15.64; O81 8.74 7.67 16.67; O82 10.62 5.85 16.74; H83 8.78 8.30 17.40; H84 9.91 6.53 16.74"}, "run_times": ["search for the step's paths with the learned potential PET-MAD and D3(BJ), 2 runs (84 atoms): 886 to 3,295 s each on 16 vCPUs (AMD EPYC, Intel Xeon).", "starts for a second search with the learned potential PET-MAD and D3(BJ), 2 runs (84 atoms): 137 to 302 s each on 8 vCPUs (AMD EPYC, Intel Xeon).", "searches for saddles and their ends with a learned potential, and not DFT, 2 runs (84 atoms): 182 to 203 s each on one shared H100.", "search for the lowest product with the learned potential PET-MAD and D3(BJ) (84 atoms): 461 s on 16 vCPUs (AMD EPYC).", "r²SCAN+rVV10 relaxation, with the learned potential PET-MAD choosing the steps, 10 runs (80 to 84 atoms): 43 to 107 s each on 16 vCPUs (AMD EPYC, Intel Xeon, Intel Xeon 6975P-C).", "r²SCAN+rVV10 single point, with a search for lower electronic states, 13 runs (80 to 84 atoms): 73 to 204 s each on 16 vCPUs (AMD EPYC, AMD EPYC 9755, Intel Xeon).", "r²SCAN+rVV10 relaxation of a molecule in the DFT code, with the learned potential PET-MAD choosing the steps (4 atoms): 34 s on 8 vCPUs (Intel Xeon).", "r²SCAN+rVV10 single point of a molecule in the DFT code, with a search for lower electronic states (4 atoms): 22 s on 8 vCPUs (AMD EPYC).", "rev-vdW-DF2 single point of a molecule in the DFT code, with a search for lower electronic states (4 atoms): 14 s on 8 vCPUs (AMD EPYC).", "RPBE single point of a molecule in the DFT code, with a search for lower electronic states (4 atoms): 11 s on 8 vCPUs (AMD EPYC).", "HSE06-D3(BJ) single point of a molecule in the DFT code, with a search for lower electronic states (4 atoms): 21 s on 8 vCPUs (AMD EPYC).", "ωB97M-V single point of a molecule in the DFT code, with a search for lower electronic states (4 atoms): 61 s on 8 vCPUs (AMD EPYC).", "rev-vdW-DF2 single point, with a search for lower electronic states, 2 runs (80 to 84 atoms): 78 to 89 s each on 16 vCPUs (AMD EPYC).", "RPBE single point, with a search for lower electronic states, 2 runs (80 to 84 atoms): 66 to 89 s each on 16 vCPUs (AMD EPYC).", "HSE06-D3(BJ) single point, with a search for lower electronic states, 2 runs (80 to 84 atoms): 16 to 17 s each on one H200.", "ωB97M-V single point, with a search for lower electronic states, 2 runs (80 to 84 atoms): 38 to 39 s each on one H200.", "r²SCAN+rVV10 force constants by finite differences in the DFT code, 6 runs (80 to 84 atoms): 364 to 2,250 s each on 16 vCPUs (AMD EPYC, AMD EPYC 9755, Intel Xeon).", "r²SCAN+rVV10 force constants by finite differences in the DFT code (4 atoms): 80 s on 8 vCPUs (AMD EPYC).", "r²SCAN+rVV10 search for saddles and their ends in the DFT code, with the learned potential PET-MAD choosing the steps (84 atoms): 1,168 s on 16 vCPUs (AMD EPYC).", "rev-vdW-DF2 single points on 3 structures in the DFT code, with a search for lower electronic states (84 atoms): 514 s on 16 vCPUs (AMD EPYC 9755).", "RPBE single points on 3 structures in the DFT code, with a search for lower electronic states (84 atoms): 285 s on 16 vCPUs (AMD EPYC 9755).", "HSE06-D3(BJ) single points on 3 structures in the DFT code, with a search for lower electronic states (84 atoms): 58 s on one H100.", "single points of a molecule or a capped cluster in HSE06-D3(BJ), ωB97M-V, r²SCAN+rVV10, in a triple-zeta basis, in the DFT code, 5 runs (4 to 27 atoms): 7 to 46 s each on 8 vCPUs (AMD EPYC).", "search for open lines to the bond with the learned potential PET-MAD and D3(BJ) (84 atoms): 660 s on 16 vCPUs (AMD EPYC).", "r²SCAN+rVV10 search for a direct attack in the DFT code, with the learned potential PET-MAD choosing the steps, 2 runs (84 atoms): 369 to 2,319 s each on 16 vCPUs (AMD EPYC, Intel Xeon).", "search for an intact product with the learned potential PET-MAD and D3(BJ) (84 atoms): 321 s on 16 vCPUs (AMD EPYC)."]}